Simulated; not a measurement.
{"formula": "CuScTe2", "space_group": "P-42_1m", "property": "relaxed structure and formation energy", "method": {"name": "r²SCAN+rVV10", "program": "dft"}, "notes": ["A learned potential took the relaxation's first steps, and DFT finished it. No distortion of lower symmetry was looked for, except any that an order of spins or orbitals brings, so the crystal may be unstable against one.", "The values with spin–orbit coupling rest on a further run, with no atom moved. All the others leave it out.", "The hull is built from a list of measured and predicted phases of these elements, in the same method. Most of those were relaxed by a learned potential and then loosely by DFT, which in a few left the potential's cell as it was.", "In our tests the cohesive energies of 22 transition metals missed by 0.4 eV per atom on average, and a compound carries its elements' errors in proportion.", "The formation energy is relative to fcc Cu, hcp Sc (ferromagnetic in r²SCAN+rVV10, unlike the real metal; the moments lower that metal by about 40 meV per Sc atom) and trigonal Te.", "r²SCAN+rVV10 puts Cu's and Ag's filled d levels too high, so such a compound's gap is typically 0.6 to 1.1 eV too narrow, and can close.", "With spin–orbit coupling a gap in r²SCAN+rVV10 is usually too narrow, so it needn't be nearer the real one than the gap without."], "caution": "Some of these results are doubtful; see the notes after them.", "structure": {"cell": {"a": 6.595, "c": 4.549}, "sites": [["Cu", "2a", 0, 0, 0], ["Sc", "2c", 0, 0.5, 0.2041], ["Te", "4e", 0.2003, 0.7003, 0.7227]], "relaxed_in": "r²SCAN+rVV10", "before_relaxation": {"source": "a calculated one from the Alexandria database", "space_group": "P-42_1m", "cell": {"a": 6.592, "c": 4.644}, "sites": [["Cu", "2a", 0, 0, 0], ["Sc", "2c", 0, 0.5, 0.1938], ["Te", "4e", 0.1998, 0.6998, 0.7172]]}}, "values": {"formation_energy_eV_per_atom": -0.868, "energy_above_hull_meV_per_atom": 57, "cohesive_energy_eV_per_atom": 4.21, "band_gap_eV": 0.51, "gap_is_direct": false, "least_direct_gap_eV": 0.56, "density_g_per_cm3": 6.11, "volume_Å3_per_atom": 24.73, "magnetic_order": "none", "formation_energy_with_spin_orbit_eV_per_atom": -0.859, "band_gap_with_spin_orbit_eV": 0.3, "least_direct_gap_with_spin_orbit_eV": 0.36, "dimensions_of_bonding": 3, "is_polar": false, "nearest_neighbours_Å": {"Cu–Te": 2.69, "Sc–Te": 2.81}, "neighbours": {"Cu": "4 Te at 2.69 Å and 4 Sc at 3.43 Å [CuTe₄ tetrahedron, angles 103 to 124°]", "Sc": "6 Te (2 at 2.81, 2 at 2.88 and 2 at 3.01 Å) and 4 Cu at 3.43 Å [ScTe₆ octahedron, angles 77 to 101°]", "Te": "2 Cu at 2.69 Å and 3 Sc (1 at 2.81, 1 at 2.88 and 1 at 3.01 Å)"}, "lowest_mixture_of_other_formulas": [{"formula": "Sc2Te3", "space_group": "Fddd", "share_of_atoms": 0.625, "formation_energy_eV_per_atom": -1.442, "structure_is_from": "the Materials Project"}, {"formula": "Cu7Te4", "space_group": "P-3m1", "share_of_atoms": 0.344, "formation_energy_eV_per_atom": -0.071, "structure_is_from": "OQMD"}, {"formula": "Cu", "share_of_atoms": 0.031}], "energy_above_that_mixture_meV_per_atom": 57}, "notes_on_the_results": {"notes": ["With a gap as narrow as this crystal's, r²SCAN+rVV10 can put the wrong valley lowest, as it does in Ge.", "Through its 4 Te, Cu shares edges with 4 Sc, and corners with 4 Cu (Cu–Te–Cu 120°) and 4 Sc. Through its 6 Te, Sc shares edges with 4 Cu and 2 Sc, and corners with 4 Cu and 8 Sc (Sc–Te–Sc 124 to 135°).", "Another structure of this formula, one built by analogy with a form of AgScS₂, in space group R3m, lies 49 meV per atom below the crystal. That structure has a formation energy of −0.917 eV per atom and 26.0 Å³ per atom, and is listed with 4 atoms in its primitive cell. On its own mesh of k-points, that structure's gap is 0.2 eV in r²SCAN+rVV10 (a full calculation, which looks between those k-points, may find it up to 1 eV narrower, or closed).", "No moments survive from a start with parallel spins.", "The band gap is indirect, from Γ to a point near k = (0, 0, 0.06). At their nearest, the two edges' k-points lie 0.08 Å⁻¹ apart. The least direct gap lies at a point near k = (0, 0, 0.03). Here k is in the reciprocal axes of the conventional cell."], "on_the_method": {"known_error": "On compounds with a large volume per atom in our tests, it missed measured formation enthalpies by 0.06 eV per atom and volumes by 1.7% on average. Its competing phases and elements may have used any of our builds. Put on one zero, their energies agreed within 0.13 meV per atom in nine of ten, but about one magnetic run in fifty ended in another state."}}, "run_times": {"relaxation_and_ground_state": ["The learned potential PET-MAD, first guess at the structure, which DFT may not use (8 atoms): 12 s on 4 vCPUs (AMD EPYC).", "r²SCAN+rVV10 single point, 4 runs (8 atoms): from 18 s (180 k-points) to 29 s (48 k-points, spin-polarised) on 4 vCPUs (Intel Xeon), summing to 91 s.", "r²SCAN+rVV10 relaxation (8 atoms, 90 k-points, 5 steps): 43 s on 4 vCPUs (Intel Xeon).", "r²SCAN+rVV10 single point with band energies, 4 runs (8 atoms, 175 k-points): from 24 s (bands at 6 k-points) to 37 s (bands at 70 k-points) on 4 vCPUs (Intel Xeon), summing to 1.9 min.", "r²SCAN+rVV10+SOC single point with band energies, 2 runs (8 atoms, 54 k-points): 8 s (with a search for the band edges over many further k-points) and 13 s (bands at 12 k-points) on 16 vCPUs.", "Together these used 23 vCPU-minutes."]}}